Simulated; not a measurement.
{"formula": "V2IrPd", "space_group": "P4/mmm", "property": "magnetocrystalline anisotropy and orbital moments", "method": {"name": "r²SCAN with spin–orbit coupling, in the projected form, by second variation, summed by tetrahedra", "program": "dft", "known_error": "On 20 ferromagnetic metals in our tests, given their measured structures and orders, it had the measured easy direction for 16 and the anisotropy constant within a factor of two for 10, but another order can reverse its sign. r²SCAN has no unique form for spins that can tilt. On 60 random magnets with small cells, in the DFT code but with smearing, older PAW data and coarser k-meshes, the spin–orbit part in its multicollinear form, which we trust less, differed from the projected form's by a median of 21%, and had the other sign for 6. In the projected form, second variation came within 10% of self-consistent runs for 56 of the 58 of those that had both."}, "notes": ["In the calculated order, spins are opposed in all of the V–V pairs at 2.73 Å and in none at 3.61 Å. The real crystal's pattern can be another.", "With so heavy an element, second variation can be a third off a self-consistent result.", "The anisotropy is for 0 K, and includes the dipolar energy. We haven't tested the orbital moments against measurements.", "The remaining notes are on the crystal's structure and ground state.", "r²SCAN can give a metal moments that are too large, or that the real one lacks, and can choose the wrong order."], "values": {"anisotropy_constant_MJ_per_m3": 0.99, "anisotropy_energy_meV_per_magnetic_atom": 0.17, "easy_axis": "c", "direction_is_clear_of_the_k_point_error": true, "orbital_moments_μB": {"spins along c": {"V": 0.004}, "spins along a": {"V": -0.003}}}, "structure": {"cell": {"a": 2.728, "c": 7.507}, "sites": [["V", "2g", 0, 0, 0.2402], ["Ir", "1c", 0.5, 0.5, 0], ["Pd", "1d", 0.5, 0.5, 0.5]], "relaxed_in": "r²SCAN", "starting_structure": "a calculated one from the Alexandria database"}, "ground_state": {"method": "r²SCAN", "program": "dft", "energy_above_hull_meV_per_atom": 77, "magnetic_order": "antiferromagnetic"}, "notes_on_the_results": {"notes": ["Spin–orbit coupling is added to the collinear state by second variation. In r²SCAN the spin moments within atomic spheres are V ±0.87 μB.", "The easy axis is c. Spins at right angles to it, along a, cost 0.173 meV per magnetic atom more, so K = 0.99 MJ/m³, to within about 0.13 from the k-points and how they are summed.", "In meV per magnetic atom, the energy along a less that along c is made of +0.122 from spin–orbit coupling in second variation with smearing, +0.045 from removing the smearing and +0.005 from the dipolar fields between the atoms (without a sample's shape). Half the change in each element's spin–orbit energy is V +0.034, Ir +0.060, Pd +0.015. That splits what two elements cause together equally between them, and would add up to the first part if second order were exact.", "Orbital moments are means over a site's atoms, projected on orthogonalised (Löwdin) atomic orbitals, in second variation, and positive where parallel to the atom's spin.", "The dipolar part is summed over the spin density of the run without spin–orbit coupling. It leaves out each atom's field on itself, taking an atom to be all the points that lie nearest to it. With touching spheres as the atoms, it would be +0.006 meV per magnetic atom, in place of +0.005.", "In its projected form, r²SCAN sees the spin density only along the direction that is being tested, so a tilt of the spins away from that direction has no exchange field.", "The finest k-mesh has 11,664 points. The directions' energies are summed on it by tetrahedra, which have no smearing but converge more slowly with the k-mesh. The density, the spin and orbital moments and the elements' shares have a Gaussian smearing of 0.1 eV. The PAW data and the cutoff, of 627 eV, are the defaults of the DFT code."]}, "run_times": {"this_property": ["r²SCAN single point (8 atoms, 432 k-points, spin-polarised): 44 s on 4 vCPUs (Intel Xeon).", "NumPy and SciPy, dipolar sum over the spin density: 6 s on 4 vCPUs (Intel Xeon).", "r²SCAN single point with force-theorem magnetic anisotropy, continued from the converged state, 2 runs (8 atoms, 432 k-points, spin-polarised): 5.3 min (3,456-point k-mesh for the non-self-consistent bands) and 8.3 min (11,664-point k-mesh for the non-self-consistent bands) on 4 vCPUs (Intel Xeon).", "Together these used 58 vCPU-minutes."]}}